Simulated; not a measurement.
{"formula": "K3AsS3", "space_group": "P2_13", "property": "phonon spectrum", "method": {"name": "harmonic phonons by finite displacements in r²SCAN+rVV10", "program": "The DFT code for the forces and phonopy 4.13 for the interpolation, with our own scripts for the force constants and sums", "known_error": "In our tests of r²SCAN on insulators without moments, the highest optical frequency at Γ, without any longitudinal shift, was typically 1.3% from the measured one (91 crystals) and the entropy at 298 K 1.2% (62), with nine in ten within about 6 and 4%, but one soft polar mode was 30% too low."}, "notes": ["The force constants are from frozen waves at 4 distinct wavevectors, on a superlattice that is at least 18 Å across.", "The LO–TO splitting is from Born charges and ε∞ found by perturbation theory with r²SCAN.", "The optical frequencies at Γ are without the shift of the longitudinal modes.", "The sums over the modes are given whether or not the crystal survives to each temperature, and leave out anharmonicity and thermal expansion.", "An instability between the calculated wavevectors could be missed, as could a weak one to a uniform strain.", "The Debye temperature is that of a Debye spectrum with the same mean frequency, and can lie far from the usual one, which rests on the sound waves.", "The dispersion's lines are in the reciprocal axes of the conventional cell, and run from Γ up to the wave that doubles the primitive cell. A point with * is interpolated, which is least sure for the lowest branches, and can make a real mode imaginary. At ζ = 0 the longitudinal modes have their shift for that direction.", "The remaining notes are on the crystal's structure and ground state.", "The gap in r²SCAN+rVV10 is typically 20 to 30% too narrow, by our tests."], "values": {"has_imaginary_modes": false, "highest_frequency_cm-1": 367, "optical_frequencies_at_gamma_cm-1": [49, 49, 55, 55, 55, 58, 61, 61, 61, 65, 65, 65, 72, 72, 77, 81, 81, 81, 86, 86, 88, 88, 88, 88, 90, 90, 90, 105, 105, 105, 118, 118, 118, 120, 120, 120, 137, 137, 140, 140, 140, 146, 146, 146, 153, 158, 158, 158, 159, 159, 166, 166, 166, 173, 173, 173, 177, 216, 216, 219, 219, 219, 222, 222, 222, 233, 233, 233, 235, 319, 319, 327, 327, 327, 329, 329, 329, 360, 366, 366, 366], "highest_longitudinal_frequency_at_gamma_cm-1": 367, "frequencies_at_zone_boundary_cm-1": {"X": [33, 33, 35, 35, 50, 50, 54, 54, 60, 60, 66, 66, 68, 68, 70, 70, 74, 74, 81, 81, 82, 82, 85, 85, 88, 88, 94, 94, 97, 97, 101, 101, 109, 109, 115, 115, 124, 124, 130, 130, 133, 133, 140, 140, 143, 143, 149, 149, 157, 157, 159, 159, 164, 164, 168, 168, 174, 174, 175, 175, 217, 217, 219, 219, 221, 221, 225, 225, 234, 234, 236, 236, 319, 319, 324, 324, 329, 329, 343, 343, 364, 364, 367, 367], "M": [37, 37, 41, 41, 49, 49, 59, 59, 60, 60, 64, 64, 70, 70, 73, 73, 75, 75, 79, 79, 81, 81, 86, 86, 92, 92, 95, 95, 100, 100, 100, 100, 111, 111, 113, 113, 124, 124, 128, 128, 131, 131, 136, 136, 142, 142, 148, 148, 156, 156, 159, 159, 167, 167, 168, 168, 173, 173, 173, 173, 218, 218, 221, 221, 223, 223, 224, 224, 234, 234, 235, 235, 318, 318, 319, 319, 334, 334, 340, 340, 366, 366, 367, 367], "R": [44, 44, 44, 44, 50, 50, 50, 50, 68, 68, 68, 68, 71, 71, 71, 71, 74, 74, 74, 74, 88, 88, 88, 88, 92, 92, 92, 92, 98, 98, 98, 98, 120, 120, 120, 120, 127, 127, 127, 127, 128, 128, 128, 128, 145, 145, 145, 145, 157, 157, 157, 157, 165, 165, 165, 165, 172, 172, 172, 172, 221, 221, 221, 221, 224, 224, 224, 224, 234, 234, 234, 234, 316, 316, 316, 316, 337, 337, 337, 337, 367, 367, 367, 367]}, "dispersion_cm-1": {"(ζ, 0, 0)": {"ζ = 0": [0, 0, 0, 49, 49, 55, 55, 58, 59, 61, 61, 61, 65, 65, 65, 72, 72, 77, 81, 81, 82, 86, 86, 88, 88, 88, 90, 90, 90, 93, 105, 105, 109, 118, 118, 118, 120, 120, 123, 137, 137, 140, 140, 141, 146, 146, 146, 153, 158, 158, 159, 159, 164, 166, 166, 166, 173, 173, 175, 177, 216, 216, 219, 219, 221, 222, 222, 225, 233, 233, 235, 239, 319, 319, 327, 327, 329, 329, 329, 355, 360, 366, 366, 367], "ζ = 1/4*": [18, 18, 32, 45, 47, 52, 53, 56, 60, 60, 64, 64, 66, 67, 68, 71, 74, 77, 80, 81, 82, 83, 86, 86, 86, 89, 90, 93, 95, 97, 102, 104, 109, 112, 116, 117, 122, 123, 126, 133, 136, 138, 140, 141, 141, 143, 148, 153, 156, 157, 159, 159, 164, 165, 167, 170, 172, 173, 174, 177, 216, 217, 218, 219, 221, 221, 224, 225, 233, 234, 235, 238, 319, 321, 322, 327, 329, 329, 336, 350, 362, 365, 367, 367], "ζ = 1/2": [33, 33, 35, 35, 50, 50, 54, 54, 60, 60, 66, 66, 68, 68, 70, 70, 74, 74, 81, 81, 82, 82, 85, 85, 88, 88, 94, 94, 97, 97, 101, 101, 109, 109, 115, 115, 124, 124, 130, 130, 133, 133, 140, 140, 143, 143, 149, 149, 157, 157, 159, 159, 164, 164, 168, 168, 174, 174, 175, 175, 217, 217, 219, 219, 221, 221, 225, 225, 234, 234, 236, 236, 319, 319, 324, 324, 329, 329, 343, 343, 364, 364, 367, 367]}, "(ζ, ζ, 0)": {"ζ = 0": [0, 0, 0, 49, 49, 55, 55, 58, 59, 61, 61, 61, 65, 65, 65, 72, 72, 77, 81, 81, 82, 86, 86, 88, 88, 88, 90, 90, 90, 93, 105, 105, 109, 118, 118, 118, 120, 120, 123, 137, 137, 140, 140, 141, 146, 146, 146, 153, 158, 158, 159, 159, 164, 166, 166, 166, 173, 173, 175, 177, 216, 216, 219, 219, 221, 222, 222, 225, 233, 233, 235, 239, 319, 319, 327, 327, 329, 329, 329, 355, 360, 366, 366, 367], "ζ = 1/4*": [24, 25, 42, 43, 46, 52, 53, 56, 58, 61, 64, 64, 66, 69, 70, 72, 74, 75, 79, 80, 81, 84, 85, 85, 88, 91, 93, 95, 96, 97, 102, 103, 108, 112, 115, 119, 121, 123, 127, 130, 135, 136, 139, 140, 142, 142, 146, 152, 157, 157, 158, 160, 164, 165, 167, 170, 172, 173, 174, 177, 217, 218, 219, 221, 221, 221, 224, 225, 233, 234, 235, 238, 319, 320, 321, 323, 330, 332, 336, 348, 364, 366, 367, 367], "ζ = 1/2": [37, 37, 41, 41, 49, 49, 59, 59, 60, 60, 64, 64, 70, 70, 73, 73, 75, 75, 79, 79, 81, 81, 86, 86, 92, 92, 95, 95, 100, 100, 100, 100, 111, 111, 113, 113, 124, 124, 128, 128, 131, 131, 136, 136, 142, 142, 148, 148, 156, 156, 159, 159, 167, 167, 168, 168, 173, 173, 173, 173, 218, 218, 221, 221, 223, 223, 224, 224, 234, 234, 235, 235, 318, 318, 319, 319, 334, 334, 340, 340, 366, 366, 367, 367]}, "(ζ, ζ, ζ)": {"ζ = 0": [0, 0, 0, 49, 49, 55, 55, 58, 59, 61, 61, 61, 65, 65, 65, 72, 72, 77, 81, 81, 82, 86, 86, 88, 88, 88, 90, 90, 90, 93, 105, 105, 109, 118, 118, 118, 120, 120, 123, 137, 137, 140, 140, 141, 146, 146, 146, 153, 158, 158, 159, 159, 164, 166, 166, 166, 173, 173, 175, 177, 216, 216, 219, 219, 221, 222, 222, 225, 233, 233, 235, 239, 319, 319, 327, 327, 329, 329, 329, 355, 360, 366, 366, 367], "ζ = 1/4*": [29, 30, 43, 46, 47, 50, 55, 55, 58, 62, 63, 66, 66, 70, 71, 71, 74, 76, 79, 79, 82, 83, 83, 87, 89, 92, 93, 95, 97, 98, 101, 102, 109, 113, 114, 118, 123, 125, 126, 127, 134, 136, 137, 140, 140, 142, 145, 152, 156, 157, 158, 160, 164, 165, 168, 169, 172, 172, 173, 176, 218, 219, 220, 221, 221, 222, 224, 224, 233, 234, 234, 237, 318, 319, 320, 321, 333, 333, 336, 345, 365, 366, 367, 367], "ζ = 1/2": [44, 44, 44, 44, 50, 50, 50, 50, 68, 68, 68, 68, 71, 71, 71, 71, 74, 74, 74, 74, 88, 88, 88, 88, 92, 92, 92, 92, 98, 98, 98, 98, 120, 120, 120, 120, 127, 127, 127, 127, 128, 128, 128, 128, 145, 145, 145, 145, 157, 157, 157, 157, 165, 165, 165, 165, 172, 172, 172, 172, 221, 221, 221, 221, 224, 224, 224, 224, 234, 234, 234, 234, 316, 316, 316, 316, 337, 337, 337, 337, 367, 367, 367, 367]}}, "density_of_states": {"bin_width_cm-1": 20, "percent_of_modes": [0, 3, 7, 13, 13, 7, 9, 10, 10, 0, 3, 11, 0, 0, 0, 3, 5, 1, 5]}, "mean_frequency_cm-1": 157, "mean_frequency_by_element_cm-1": {"K": 114, "As": 166, "S": 196}, "debye_temperature_of_the_mean_frequency_K": 301, "widest_gap_cm-1": 77, "branch_groups": [{"branches": 60, "range_cm-1": [0, 177], "kinetic_energy_percent": {"K": 57, "S": 30, "As": 13}}, {"branches": 8, "range_cm-1": [216, 225], "kinetic_energy_percent": {"S": 81, "K": 16}}, {"branches": 4, "range_cm-1": [233, 239], "kinetic_energy_percent": {"S": 76, "As": 16}}, {"branches": 12, "range_cm-1": [316, 367], "kinetic_energy_percent": {"S": 69, "As": 30}}], "zero_point_energy_meV_per_atom": 29.1, "vibrational_free_energy_meV_per_atom": {"50 K": 28, "100 K": 23, "200 K": 0, "298 K": -33, "600 K": -179, "1000 K": -432}, "vibrational_entropy_J_per_K_mol_atoms": {"50 K": 5.5, "100 K": 14.5, "200 K": 28.1, "298 K": 37.2, "600 K": 54.1, "1000 K": 66.7}, "isochoric_heat_capacity_J_per_K_mol_atoms": {"50 K": 9.3, "100 K": 16.7, "200 K": 21.9, "298 K": 23.5, "600 K": 24.6, "1000 K": 24.8}, "isochoric_specific_heat_at_298_K_J_per_g_K": 0.57, "mean_on_site_force_constant_N_per_m": {"K": 35, "As": 189, "S": 91}, "rms_displacement_along_one_axis_at_298_K_Å": {"K": 0.161, "As": 0.146, "S": 0.15}, "rms_displacement_along_one_axis_at_0_K_Å": {"K": 0.067, "As": 0.051, "S": 0.063}}, "structure": {"cell": {"a": 9.294}, "sites": [["K", "4a", 0.0742, 0.0742, 0.0742], ["K", "4a", 0.3116, 0.3116, 0.3116], ["K", "4a", 0.8148, 0.8148, 0.8148], ["As", "4a", 0.5248, 0.5248, 0.5248], ["S", "12b", 0.0064, 0.2073, 0.4029]], "relaxed_in": "r²SCAN+rVV10", "starting_structure": "a calculated one from the Materials Project"}, "ground_state": {"method": "r²SCAN+rVV10", "program": "dft", "energy_above_hull_meV_per_atom": 0, "magnetic_order": "none"}, "notes_on_the_results": {"notes": ["The zone's boundary is listed only where a wave doubles the cell. The softest mode there has 35% of its kinetic energy on S, 34% on K and 31% on As, and moves the atoms mostly across the wavevector."]}, "run_times": {"this_property": ["r²SCAN+rVV10 single point (28 atoms, 16 k-points): 23 s on 4 vCPUs (AMD EPYC).", "r²SCAN+rVV10 single point, 63 runs: from 8 s (28 atoms, 16 k-points) to 27 s (56 atoms, 8 k-points) on 16 vCPUs (AMD EPYC), summing to 20 min.", "r²SCAN DFPT permittivity and Born charges with their ground state (28 atoms, 3×3×3 k-mesh, further k-points of its own for the field's response): 25 s on 16 vCPUs (AMD EPYC).", "phonopy, phonon spectrum and thermal properties from given force constants (28 atoms): 3 s on 4 vCPUs (AMD EPYC).", "phonopy, phonon density of states from given force constants (28 atoms): 2 s on 4 vCPUs (AMD EPYC).", "phonopy, phonon dispersion from given force constants (28 atoms): 2 s on 4 vCPUs (AMD EPYC).", "Together these used 5.5 vCPU-hours."]}}